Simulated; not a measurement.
{"formula": "LaNi2GeSb", "space_group": "P4/nmm", "property": "relaxed structure and formation energy", "method": {"name": "r²SCAN", "program": "dft", "known_error": "On compounds other than oxides and halides in our tests, it missed measured formation enthalpies by 0.06 eV per atom and volumes by 1.6% on average. Its competing phases and elements may have used any of our builds. Put on one zero, their energies agreed within 0.13 meV per atom in nine of ten, but about one magnetic run in fifty ended in another state."}, "notes": ["A learned potential took the relaxation's first steps, and DFT finished it. No distortion of lower symmetry was looked for, except any that an order of spins or orbitals brings, so the crystal may be unstable against one.", "The values with spin–orbit coupling rest on a further run, with no atom moved. All the others leave it out.", "The hull is built from a list of measured and predicted phases of these elements, in the same method. Most of those were relaxed by a learned potential and then loosely by DFT, which in a few left the potential's cell as it was.", "In our tests the cohesive energies of 22 transition metals missed by 0.4 eV per atom on average, and a compound carries its elements' errors in proportion.", "The states at the Fermi level are averaged over about 0.1 eV.", "A label such as Ni1 counts that element's sites, in the structure's order.", "Our list of phases has no other structure of this formula, so none was compared."], "structure": {"origin_choice": 2, "cell": {"a": 4.315, "c": 9.975}, "sites": [["La", "2c", 0.25, 0.25, 0.2612], ["Ni", "2a", 0.75, 0.25, 0], ["Ni", "2c", 0.25, 0.25, 0.6084], ["Ge", "2b", 0.75, 0.25, 0.5], ["Sb", "2c", 0.25, 0.25, 0.8662]], "relaxed_in": "r²SCAN", "before_relaxation": {"source": "a calculated one from the Open Quantum Materials Database", "space_group": "P4/nmm", "origin_choice": 2, "cell": {"a": 4.35, "c": 10.013}, "sites": [["La", "2c", 0.25, 0.25, 0.2589], ["Ni", "2a", 0.75, 0.25, 0], ["Ni", "2c", 0.25, 0.25, 0.6096], ["Ge", "2b", 0.75, 0.25, 0.5], ["Sb", "2c", 0.25, 0.25, 0.8654]]}}, "values": {"formation_energy_eV_per_atom": -0.762, "energy_above_hull_meV_per_atom": 8, "cohesive_energy_eV_per_atom": 4.69, "band_gap_eV": 0.0, "states_at_fermi_level_per_eV_per_atom": 0.45, "unenhanced_sommerfeld_coefficient_mJ_per_K2_per_mol_of_atoms": 1.06, "density_g_per_cm3": 8.06, "volume_Å3_per_atom": 18.57, "magnetic_order": "none", "formation_energy_with_spin_orbit_eV_per_atom": -0.761, "band_gap_with_spin_orbit_eV": 0.0, "states_at_fermi_level_with_spin_orbit_per_eV_per_atom": 0.45, "dimensions_of_bonding": 3, "is_polar": false, "nearest_neighbours_Å": {"Ni–Ge": 2.41, "Ni–Sb": 2.54, "La–Ge": 3.21}, "neighbours": {"La": "4 Ge at 3.21 Å, 4 Sb at 3.30 Å and 9 Ni (4 at 3.32, 4 at 3.38 and 1 at 3.46 Å) [1 more Sb at 3.94 Å]", "Ni1": "4 Sb at 2.54 Å, 4 Ni at 3.05 Å and 4 La at 3.38 Å", "Ni2": "4 Ge at 2.41 Å, 1 Sb at 2.57 Å and 5 La (4 at 3.32 and 1 at 3.46 Å)", "Ge": "4 Ni at 2.41 Å, 4 Ge at 3.05 Å and 4 La at 3.21 Å", "Sb": "5 Ni (4 at 2.54 and 1 at 2.57 Å) and 4 La at 3.30 Å [1 more La at 3.94 Å]"}, "lowest_mixture_of_other_formulas": [{"formula": "Ni5Ge3", "space_group": "C2/c", "share_of_atoms": 0.4, "formation_energy_eV_per_atom": -0.27, "structure_is_from": "the Materials Project"}, {"formula": "LaSb", "space_group": "Fm-3m", "share_of_atoms": 0.4, "formation_energy_eV_per_atom": -1.534, "structure_is_from": "the Materials Project"}, {"formula": "Ni3Ge", "space_group": "Pm-3m", "share_of_atoms": 0.2, "formation_energy_eV_per_atom": -0.244, "structure_is_from": "the Materials Project"}], "energy_above_that_mixture_meV_per_atom": 8}, "notes_on_the_results": {"notes": ["The formation energy is relative to double hcp La, ferromagnetic fcc Ni, diamond Ge and rhombohedral Sb.", "The relaxed crystal is itself among the listed phases, one from OQMD.", "No lower state came from starting with parallel or opposed spins."]}, "run_times": {"relaxation_and_ground_state": ["The learned potential PET-OMat, first guess at the structure, which DFT may not use (10 atoms): 14 s on 4 vCPUs (AMD EPYC).", "r²SCAN single point, 9 runs (10 atoms): from 9 s (192 k-points, light settings) to 22 s (192 k-points, spin-polarised, light settings) on 4 vCPUs (AMD EPYC), summing to 2.4 min.", "r²SCAN single point, 3 runs (20 atoms, spin-polarised, light settings): from 14 s (98 k-points) to 23 s (96 k-points) on 16 vCPUs (AMD EPYC), summing to 55 s.", "r²SCAN relaxation (10 atoms, 196 k-points, 5 steps): 19 s on 4 vCPUs (AMD EPYC).", "r²SCAN single point with band energies (10 atoms, 256 k-points, bands at 126 k-points): 12 s on 16 vCPUs (AMD EPYC).", "r²SCAN single point with density of states (10 atoms, 147 k-points, 1,176-point k-mesh for the density of states): 16 s on 4 vCPUs (AMD EPYC).", "r²SCAN+SOC single point with density of states (10 atoms, 147 k-points, 1,176-point k-mesh for the density of states): 33 s on 16 vCPUs (AMD EPYC).", "Together these used 39 vCPU-minutes."]}}